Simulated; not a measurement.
{"formula": "Ca5Sn2Bi", "space_group": "I4/mcm", "property": "orbital make-up of the electronic states", "method": {"name": "r²SCAN, with Löwdin's projections of the states", "program": "our DFT code", "known_error": "In our tests on 61 crystals, our DFT code and VASP agreed within 0.05 eV on a centre and 1 point on a share nine times in ten, but another choice of orbitals often changes a share by 10 to 60% of itself, and typically moves a centre by 0.1 eV, or by 0.3 for an early metal's d and 0.7 for a metal's p."}, "notes": ["Our DFT code projects the states on free atoms' orbitals, made orthogonal by Löwdin's method, and our own script averages over energy, so counts and shares are approximate.", "A shell's centre is the mean energy of the middle 80% of its filled states, over all its element's atoms, and its marks are the means around their 10% and 90% points. Its count includes its share of the bonds, so a formally empty shell has one too.", "Energies are from the valence-band top, and states are counted down to −17 eV. A shell may have gaps between its marks, so its centre is a mean and needn't be a level. Weight in a distant band can pull a mark far out, and the centre too.", "The shares of the highest filled and the lowest empty state are means over any states that are degenerate with them. Those within 0.3 eV can differ, since a flatter band nearby can outweigh that state.", "The rest of the states lies in shells that aren't named, such as most elements' outer s, or in no orbital, as between the atoms. At the lowest empty state it is so large that the named shells are a poor description. Most metals' empty p shells aren't projected on, so their neighbours' counts and shares take in part of that weight.", "The empty d shell of Ca is projected on for the shares, and not for the counts.", "The d shell of Ca is wide enough to take in part of the neighbours' states, so its weight in the filled states can be too high.", "These states are calculated without spin–orbit coupling, which would split Bi 6p and Sn 5p.", "The remaining notes are on the crystal's structure and ground state.", "Without spin–orbit coupling, the gap in r²SCAN of a compound of Pb, Bi or Po can be far wider than the real one, as it is in PbTe and Bi₂Te₃.", "r²SCAN can choose the wrong magnetic order, or give one to a crystal that really has none."], "caution": "The crystal's structure or ground state is in some doubt; see the notes after the results.", "values": {"filled_shells": {"Sn 5s": {"electrons_per_atom": 1.6, "centre_eV": -7.22, "lower_mark_eV": -8.4, "upper_mark_eV": -4.7}, "Sn 5p": {"electrons_per_atom": 4.1, "centre_eV": -1.73, "lower_mark_eV": -3.6, "upper_mark_eV": -0.7}, "Bi 6s": {"electrons_per_atom": 1.9, "centre_eV": -10.79, "lower_mark_eV": -10.8, "upper_mark_eV": -10.0}, "Bi 6p": {"electrons_per_atom": 4.9, "centre_eV": -2.3, "lower_mark_eV": -3.3, "upper_mark_eV": -1.2}}, "shares_within_0.3_eV_of_the_valence_band_top_percent": {"Ca 3d": 51, "Sn 5p": 16, "Bi 6p": 5, "the rest": 27}, "shares_within_0.3_eV_of_the_conduction_band_bottom_percent": {"Ca 3d": 54, "Sn 5p": 5, "Bi 6p": 3, "Sn 5s": 2, "Bi 6s": 1, "the rest": 35}, "shares_of_the_highest_filled_state_percent": {"Ca 3d": 50, "Sn 5p": 20, "Bi 6p": 2, "the rest": 28}, "shares_of_the_lowest_empty_state_percent": {"Ca 3d": 39, "Bi 6p": 4, "Sn 5s": 4, "Bi 6s": 3, "Sn 5p": 1, "the rest": 49}}, "structure": {"cell": {"a": 8.178, "c": 15.223}, "sites": [["Ca", "4c", 0, 0, 0], ["Ca", "16l", 0.1671, 0.6671, 0.1439], ["Sn", "8h", 0.3727, 0.8727, 0], ["Bi", "4a", 0, 0, 0.25]], "relaxed_in": "r²SCAN", "starting_structure": "a calculated one from the Alexandria database"}, "ground_state": {"method": "r²SCAN", "program": "our DFT code", "energy_above_hull_meV_per_atom": 0, "magnetic_order": "antiferromagnetic"}, "notes_on_the_results": {"notes": ["The remaining notes are on the crystal's structure and ground state.", "Each spin is spread over several atoms or lies between them. The spin density's absolute value adds up to 0.86 μB per formula unit, and the moments within atomic spheres, without their signs, to 0.18. The state that counts as parallel spins has a net moment of 0.95 μB per formula unit.", "The ground state's band edges weren't searched for again with spin–orbit coupling, so its gap with that may be too wide."]}, "run_times": {"this_property": ["Our DFT code, r²SCAN single point with density of states, 2 runs (32 atoms, 48 k-points, 180-point k-mesh for the density of states, spin-polarised): 6.7 to 8.2 min each on 16 vCPUs (Intel Xeon).", "Of these, the runs added for the analysis of the shells (methods run: r²SCAN) used 2.2 vCPU-hours.", "A calculation may also rest on runs that weren't added for it."]}}